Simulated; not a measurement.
{"formula": "GeSb4S7", "space_group": "P2_1/m", "property": "point defect", "of": {"defect": "interstitial H"}, "method": {"name": "DD-RSH-CAM supercell at one k-point, with the atoms held where r²SCAN+rVV10 left them after a search in PBEsol, and corrected for its size", "program": "VASP 6.6.1, with our DFT code for the band gap and the permittivities, and pydefect 0.10.1 for the correction", "known_error": "Hydrogen's levels were 0.13 eV from measured ones on average in eight semiconductors."}, "notes": ["Charges from +1 to −1 were calculated, in a supercell of 72 atoms whose images lie 11.3 Å apart. There, at one mean-value k-point, away from Γ, VASP relaxed eleven defect structures with PBEsol, and then, with r²SCAN+rVV10, the best at each charge that the defect held. A relaxation stops, often at its first step in the second functional, once it is predicted to gain under 4 meV more in the first or 8 meV in the second, and that gain is counted. One that runs out of steps may have up to 50 meV left. The size correction (after Kumagai and Oba) uses a static permittivity of 11 to 90 by axis.", "Only its likeliest places were calculated, so a lower one may have been missed. Only the nearest neighbours are listed, so longer bonds may be left out.", "The remaining notes are on the crystal's structure and ground state.", "The gap in r²SCAN+rVV10 is typically 20 to 30% too narrow, by our tests."], "caution": "The crystal's structure or ground state is in some doubt; see the notes after the results.", "structure": {"cell": {"a": 11.343, "b": 3.814, "c": 13.97, "beta": 104.97}, "sites": [["Ge", "2e", 0.1377, 0.25, 0.2924], ["Sb", "2e", 0.4245, 0.25, 0.8759], ["Sb", "2e", 0.555, 0.25, 0.613], ["Sb", "2e", 0.8378, 0.25, 0.0272], ["Sb", "2e", 0.8479, 0.25, 0.4515], ["S", "2e", 0.0099, 0.25, 0.6088], ["S", "2e", 0.026, 0.25, 0.8923], ["S", "2e", 0.261, 0.25, 0.4617], ["S", "2e", 0.3926, 0.25, 0.0434], ["S", "2e", 0.5409, 0.25, 0.3172], ["S", "2e", 0.7386, 0.25, 0.7524], ["S", "2e", 0.7467, 0.25, 0.1744]], "relaxed_in": "r²SCAN+rVV10", "starting_structure": "a guess, made by putting other elements into another crystal's structure, and relaxing or resizing it with learned potentials"}, "values": {"host_band_gap_eV": 1.6, "stable_charges": [1, -1], "transition_levels": [{"charges": "+1/-1", "above_valence_band_eV": 1.17, "below_conduction_band_eV": 0.43}]}, "ground_state": {"method": "r²SCAN+rVV10", "program": "our DFT code", "energy_above_hull_meV_per_atom": 25, "magnetic_order": "none"}, "notes_on_the_results": {"notes": ["VASP then ran DD-RSH-CAM on three of the defect's structures and on the perfect cell, with the atoms held. Those are the states that were stable in r²SCAN or might become so, and the hybrid hasn't tested any other charge. The valence-band top is the perfect cell's highest level, moved by r²SCAN's step from its k-point to the true top, and the gap of 1.6 eV is DD-RSH-CAM's by our DFT code. These values leave out spin–orbit coupling, which narrows the ground state's gap by 0.03 eV. DD-RSH-CAM's share of exact exchange falls from 100% at short range to 9% at long range, which is the inverse of the crystal's electronic permittivity, and is half way between at 0.4 Å.", "As the Fermi level rises through the gap, the defect's charge goes from +1 to −1. (+1/−1) lies 1.17 eV above the valence-band top and 0.43 eV below the conduction-band bottom. It takes more than one electron at once (negative U), and there the charge 0 lies 0.39 eV higher.", "Counting from the valence-band top, the study from r²SCAN+rVV10's energies, in HSE06's gap of 1.6 eV, has (+1/−1) at 1.06 eV. That puts (+1/−1) 0.57 eV below HSE06's conduction-band bottom.", "At a charge of +1, it has 1 S at 1.35 Å. At a charge of −1, it has 1 Sb at 1.74 Å, and one Sb atom has moved 0.9 Å towards it.", "The remaining notes are on the crystal's structure and ground state.", "Learned potentials relaxed some other structures of this formula and put them higher, and DFT didn't calculate them, so one may still be lower."]}, "run_times": {"this_property": ["Our DFT code, r²SCAN DFPT permittivity and Born charges with their ground state (24 atoms, 42 k-points, further k-points of its own for the field's response): 2.0 min on 16 vCPUs (AMD EPYC).", "Our DFT code, RPA@r²SCAN dielectric matrix at one q-point with its ground state (24 atoms, 2 k-points, 2,436 empty bands, 100 eV screening cutoff): 2.2 min on 16 vCPUs (AMD EPYC).", "Our DFT code, DD-RSH-CAM single point (24 atoms, 30 k-points): 5.3 min on 32 vCPUs (AMD EPYC).", "Our DFT code, DD-RSH-CAM's screened stand-in single point with band energies (24 atoms, 30 k-points, bands at 4 k-points): 5.4 min on 32 vCPUs (AMD EPYC).", "Our DFT code, r²SCAN single point (24 atoms, 18 k-points): 16 s on 4 vCPUs (AMD EPYC).", "Our DFT code, r²SCAN single point (24 atoms, 72 k-points): 10 s on 16 vCPUs (AMD EPYC).", "Our DFT code, r²SCAN single point with band energies, 3 runs (24 atoms): from 12 s (42 k-points, bands at 4 k-points) to 15 s (18 k-points, bands at 26 k-points) on 16 vCPUs (AMD EPYC), summing to 42 s.", "Our DFT code, HSE06 single point with band energies (24 atoms, 30 k-points, bands at 4 k-points): 5.1 min on 32 vCPUs (AMD EPYC).", "Our DFT code, r²SCAN DFPT Γ-point phonons, permittivity and Born charges with their ground state (24 atoms, 42 k-points, further k-points of its own for the field's response): 3.6 min on 16 vCPUs (AMD EPYC).", "Our DFT code, r²SCAN DFPT Γ-point phonons with their ground state (24 atoms, 160 k-points): 11 min on 16 vCPUs (AMD EPYC).", "pydefect, finite-size charge corrections, 13 runs: 2 to 5 s each on 4 vCPUs (Intel Xeon), summing to 37 s.", "Its runs, timed or not, include those on the perfect crystal, and the semilocal search for the defect's structures."]}}